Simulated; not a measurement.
{"formula": "RbLiMnTe2", "space_group": "I-4m2", "property": "band gap", "method": {"name": "HSE06, without phonons or spin–orbit coupling, but for the values that name the coupling", "program": "dft", "known_error": "In our tests on eight chalcogenides of divalent manganese, HSE06 missed the measured gap by 0.3 eV on average, and was about 1 eV too narrow in the one oxide."}, "notes": ["Whether the gap is direct is judged in the zone of the magnetic cell, which is twice as large as the crystal's primitive cell and folds its bands.", "Excitations within a partly filled d shell can absorb light far below this gap.", "That is with the moments along c, and is only an estimate, since a magnet's band edges may be other states in the two methods.", "The remaining notes are on the crystal's structure and ground state.", "r²SCAN+rVV10 can choose the wrong magnetic order, or give one to a crystal that really has none."], "structure": {"cell": {"a": 4.481, "c": 14.982}, "sites": [["Rb", "2a", 0, 0, 0], ["Li", "2c", 0, 0.5, 0.25], ["Mn", "2d", 0, 0.5, 0.75], ["Te", "4e", 0, 0, 0.3563]], "relaxed_in": "r²SCAN+rVV10", "starting_structure": "a calculated one, made by putting other elements into a structure from the Materials Project or the Crystallography Open Database and relaxing it with the learned potential PET-OMat"}, "values": {"band_gap_eV": 2.76, "gap_type": "indirect", "least_direct_gap_eV": 3.07, "band_gap_with_spin_orbit_eV": 2.72}, "ground_state": {"method": "r²SCAN+rVV10", "program": "dft", "energy_above_hull_meV_per_atom": 0, "band_gap_eV": 2.02, "band_gap_with_spin_orbit_eV": 1.98, "magnetic_order": "antiferromagnetic"}, "notes_on_the_results": {"notes": ["The gap with spin–orbit coupling is HSE06's, less the 0.04 eV that the coupling takes from the gap in r²SCAN+rVV10 on this structure."]}, "run_times": {"this_property": ["HSE06 single point with band energies (10 atoms, 36 k-points, bands at 9 k-points, spin-polarised): 53 s on 16 vCPUs (AMD EPYC)."]}}